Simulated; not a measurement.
{"formula": "Pd2Pt6Zn", "space_group": "P4_2/mnm", "property": "optical response and colour of a metal", "method": {"name": "r²SCAN", "program": "dft", "known_error": "In our tests on 21 metals, its reflectance near 633 nm missed the measured one by 4 percentage points in the median, but by 19 to 28 in copper, TiN and AuAl₂, and in an earlier test by 38 in VN."}, "notes": ["The spectrum is that of independent particles, without local fields or spin–orbit coupling. The free electrons' damping isn't calculated, but taken as 0.1 eV. The transitions between bands are smeared by 0.1 eV, and their lifetimes, which would smooth peaks and dips, are left out.", "A reflectance is a flat surface's at normal incidence, and the colour is that of its mirror reflection in daylight. They and ε are means over polarisations. The film is free-standing and has that mean ε, and the sunlight is AM1.5G. The sphere is far smaller than the wavelength, and a value for a range is a mean over photon energy.", "The lowest plasmon is taken as the first energy at which ε₁ rises through zero with an ε₂ under 2, or under 5 if that zero is sharp."], "values": {"unscreened_plasma_energy_of_free_electrons_eV": 4.89, "least_unscreened_plasma_energy_over_polarisations_eV": 4.64, "polarisation_of_plasmon_and_onset": "none, as they are those of the mean ε", "lowest_plasmon_eV": null, "interband_onset_eV": null, "reflectance_percent": {"450 nm": 66, "550 nm": 71, "633 nm": 76, "650 nm": 76}, "permittivity_at_633_nm": {"ε1": -20, "ε2": 20}, "interband_ε2": {"0.5 eV": 168, "0.75 eV": 89, "1 eV": 55, "1.25 eV": 37, "1.5 eV": 30, "2 eV": 19, "3 eV": 11, "5 eV": 4.8}, "plasmonic_quality_−ε1/ε2_at_633_nm": 1.0, "colour_CIELAB": {"L*": 88, "a*": 1, "b*": 5, "C*": 5}, "sunlight_absorbed_by_an_opaque_piece_percent": 23, "daylight_through_a_10_nm_film_percent": 21, "width_of_hyperbolic_range_eV": 0.0, "absorption_of_a_small_sphere_in_water_um2_per_um3": {"400 to 700 nm": 14, "700 to 1350 nm": 2.4}, "mean_interband_ε2_from_800_to_2500_nm": 66}, "structure": {"cell": {"a": 8.314, "c": 3.892}, "sites": [["Pd", "4f", 0.341, 0.341, 0], ["Pt", "4g", 0.3317, 0.6683, 0], ["Pt", "8i", 0.0051, 0.3306, 0], ["Zn", "2a", 0, 0, 0]], "relaxed_in": "r²SCAN", "starting_structure": "a calculated one from the Alexandria database"}, "ground_state": {"method": "r²SCAN", "program": "dft", "energy_above_hull_meV_per_atom": 4, "magnetic_order": "none"}, "notes_on_the_results": {"notes": ["The free electrons' plasma energy is 4.89 eV (5.0 across c and 4.6 along c). The mean ε₁ first rises through zero at 6.08 eV, but with an ε₂ of 3.8 that is too damped to count as a plasmon. With such a loss a zero counts only if its width is under a fifth of its energy, and this one's width is 2.51 eV. The mean ε has no plasmon up to 24 eV.", "The mean ε₂ of the transitions between bands is already over 1 at 0.3 eV, the lowest energy that is looked at, so no onset is given.", "At 633 nm, depending on the polarisation, it reflects 74% across c and 80% along c, a contrast of 6 points.", "The absorption of a small sphere of it in water has no strong, clear peak between 0.5 and 5 eV, but rises to 105 μm² per μm³ by 5 eV. The sphere's plasmon needs ε₁ near −3.5 and a small ε₂."]}, "run_times": {"this_property": ["r²SCAN single point with independent-particle optics (18 atoms, 216 k-points, 322 bands, k·p interpolation between the k-points): 4.2 min on 4 vCPUs (AMD EPYC)."]}}